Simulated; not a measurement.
{"formula": "La3CrN5", "space_group": "I4/mcm", "property": "dielectric response", "method": {"name": "r²SCAN perturbation theory, at 0 K", "program": "dft", "known_error": "In our tests against measurements, in r²SCAN, electronic permittivities over 5, in transition metals' compounds, were typically 16% too high (12 crystals)."}, "notes": ["In our tests on crystals that have gaps under 1.5 eV and no Pb or Bi, the electronic permittivity was up to 40% off.", "The indices and the reflectance, at normal incidence, hold well below the gap and above the vibrations, and the polarisability is by Clausius and Mossotti's relation. A single permittivity is a mean over directions, and the single index and the reflectance follow from the mean electronic permittivity. The principal indices are listed lowest first, and the birefringence is their spread.", "Tensors have x along a and y in the plane of a and b, and a Born tensor is that of the atom at its site's listed position, with a row for each direction of the field. An element's sites are numbered in the structure's order.", "The listed frequencies are harmonic, at Γ and transverse, with each degenerate set given once, and a negative one is imaginary. Stability away from Γ wasn't calculated."], "caution": "Some of these results are doubtful; see the notes after them.", "values": {"static_permittivity": null, "electronic_permittivity": 9.45, "ionic_permittivity": null, "refractive_index": 3.07, "principal_refractive_indices": [3.035, 3.035, 3.153], "birefringence": 0.118, "reflectance_below_the_gap": 0.259, "electronic_polarisability_Å3_per_formula_unit": 23.4, "static_permittivity_tensor": null, "electronic_permittivity_tensor": [[9.21, 0, 0], [0, 9.21, 0], [0, 0, 9.94]], "born_charges_e": [{"site": "La1", "mean": 4.03, "tensor": [[4.3, 0, 0], [0, 4.3, 0], [0, 0, 3.51]]}, {"site": "La2", "mean": 4.64, "tensor": [[4.48, 0.34, 0], [0.34, 4.48, 0], [0, 0, 4.96]]}, {"site": "Cr", "mean": 3.6, "tensor": [[2.97, 0, 0], [0, 2.97, 0], [0, 0, 4.85]]}, {"site": "N1", "mean": -4.48, "tensor": [[-4.53, 0.85, 0], [-0.85, -4.53, 0], [0, 0, -4.39]]}, {"site": "N2", "mean": -3.11, "tensor": [[-2.92, -0.83, -1.1], [-0.83, -2.92, -1.1], [-1.42, -1.42, -3.48]]}], "infrared_active_frequencies_cm-1": [-61, 96, 138, 153, 187, 198, 227, 303, 366, 454, 499, 775, 786], "permittivity_that_each_adds": null, "other_optical_frequencies_cm-1": [65, 73, 86, 123, 125, 138, 145, 164, 171, 177, 216, 238, 261, 263, 356, 394, 423, 454, 482, 507, 773, 791, 888, 890], "highest_polar_longitudinal_frequency_cm-1": 872}, "structure": {"cell": {"a": 6.866, "c": 11.27}, "sites": [["La", "4a", 0, 0, 0.25], ["La", "8h", 0.1749, 0.6749, 0], ["Cr", "4b", 0, 0.5, 0.25], ["N", "4c", 0, 0, 0], ["N", "16l", 0.1412, 0.6412, 0.3428]], "relaxed_in": "r²SCAN", "starting_structure": "a calculated one from the Alexandria database"}, "ground_state": {"method": "r²SCAN", "program": "dft", "energy_above_hull_meV_per_atom": 0, "magnetic_order": "none"}, "notes_on_the_results": {"notes": ["The least direct gap is only 0.74 eV in r²SCAN, whose gaps are usually too narrow, so the electronic permittivity and the figures that grow with it may be too large. In our tests r²SCAN's ε∞ was 7% above measurement in GaAs, but 29% in Cu₂O, whose band edge has d states.", "The static permittivity is too unsure to count as a result. A vibration at Γ is imaginary, at 61i cm⁻¹, so in r²SCAN the crystal would distort, unless zero-point motion or heat holds it. The ions' response holds only at a minimum. Moving the atoms along the vibration at 61i cm⁻¹ would lower the space group to I4cm. From the electrons and the real vibrations alone, the static permittivity would be 47.1 in the plane of a and b and 31.2 along c, with a mean of 41.8. That leaves out a polar vibration that came out imaginary or at zero, so a real crystal's value may be far higher for a field along that vibration's dipole.", "The lowest optical vibration's kinetic energy is 53% La and 45% N, and the highest one's 100% N.", "By site, the lowest vibration's kinetic energy is 49% La1 and 41% N1.", "The structure's symmetry forbids piezoelectricity.", "The remaining notes are on the crystal's structure and ground state.", "At its size, the gap in r²SCAN is typically 20 to 40% too narrow, by our tests, and can be under half the real one."]}, "run_times": {"this_property": ["r²SCAN DFPT Γ-point phonons, permittivity and Born charges with their ground state (18 atoms, 144 k-points, further k-points of its own for the field's response): 3.1 min on 16 vCPUs (Intel Xeon)."]}}